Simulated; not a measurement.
{"formula": "SbAtBr2", "space_group": "C2/m", "property": "one free layer's structure and bands, and the energy to peel it off the crystal", "method": {"name": "r²SCAN+rVV10, with HSE06 for the gap that is marked so", "program": "dft", "known_error": "In our tests its exfoliation energies lay within the wide scatter of measurements for three crystals and 35% under the one measurement for a fourth, the gaps of 11 monolayers were on average a fifth narrower than tunnelling spectra give on a substrate (which itself narrows them), and the ionisation energies of three dichalcogenides were within 0.15 eV of the usual values on a substrate, so that with the narrow gaps their affinities came out 0.4 to 0.6 eV too large, while wide-gap BN's ionisation energy was 1.5 eV too small. Those tests were all without HSE06."}, "notes": ["Here k is in the reciprocal vectors of the layer's cell.", "The layer's other figures leave out spin–orbit coupling.", "The shortest contact between the crystal's layers is Br–Br.", "The layer was relaxed with about 14 Å of vacuum between its images, keeping its symmetry, and wasn't tested for distortions or unstable vibrations. Its cell is converged to about 0.3% by its stress, with any steps made between relaxations in fixed cells.", "The space group and the ground state are the bulk crystal's, as are the sizes of the errors in the later notes, though their warnings about the method hold for the layer too.", "The remaining notes are on the crystal's structure and ground state.", "Nearly all the compounds of At from which the hull is built are copies of like elements' compounds, so a missing competing phase is likelier than usual.", "Spin–orbit coupling, left out unless a result names it, is strong in At. In our r²SCAN tests it raised four astatides' formation energies by 0.2 eV per At atom, lowered KAtF₄'s by as much, and narrowed the astatides' gaps by up to 0.9 eV.", "The gap of a halide in r²SCAN+rVV10 is typically 25 to 35% too narrow, by our tests.", "With spin–orbit coupling a gap in r²SCAN+rVV10 is usually too narrow, so it needn't be nearer the real one than the gap without."], "caution": "Some of these results are doubtful; see the notes after them.", "values": {"exfoliation_energy_meV_per_Å2": 12.3, "exfoliation_energy_meV_per_atom": 69, "layer_band_gap_eV": 2.35, "layer_gap_is_direct": false, "layer_least_direct_gap_eV": 2.56, "layer_valence_top_at": "a point near k = (0, 0.33)", "layer_conduction_bottom_at": "Γ", "layer_band_gap_hse06_eV": 2.72, "layer_band_gap_with_spin_orbit_eV": 1.87, "layer_ionisation_energy_eV": 6.32, "layer_electron_affinity_eV": 3.96, "layer_magnetic_order": "none", "layer_thickness_between_outermost_nuclei_Å": 3.72, "layer_strain_when_freed_percent": {"least": -0.9, "greatest": 0.6}, "layer_spacing_in_the_crystal_Å": 6.65, "shortest_contact_between_layers_Å": 3.91}, "structure": {"free_layer": {"layer_group_in_its_standard_setting": "c2/m11", "cell": {"a": 7.019, "b": 7.297, "gamma": 118.75}, "columns": ["element", "x", "y", "height_Å"], "atoms": [["Sb", 0.1667, 0.3334, 0.0], ["Sb", 0.8333, 0.6666, 0.0], ["At", 0.1739, 0.0, -1.861], ["At", 0.8261, 0.0, 1.861], ["Br", 0.4975, 0.6479, -1.631], ["Br", 0.8497, 0.3521, -1.631], ["Br", 0.1504, 0.6479, 1.631], ["Br", 0.5025, 0.3521, 1.631]], "relaxed_in": "r²SCAN+rVV10"}, "bulk_crystal": {"cell": {"a": 6.977, "b": 12.913, "c": 6.861, "beta": 104.36}, "sites": [["Sb", "4g", 0, 0.1658, 0], ["At", "4i", 0.239, 0, 0.2817], ["Br", "8j", 0.2677, 0.1775, 0.7544]], "relaxed_in": "r²SCAN+rVV10", "starting_structure": "a guess, made by putting other elements into another crystal's structure, with its cell estimated from like compounds, by learned potentials and a fit to DFT's volumes"}}, "ground_state": {"method": "r²SCAN+rVV10", "program": "dft", "energy_above_hull_meV_per_atom": 24, "magnetic_order": "none"}, "notes_on_the_results": {"notes": ["Where the edges lie is less sure than the gap, since other valleys may come close.", "In HSE06, by the DFT code, at the same positions and without spin–orbit coupling, the layer's gap is 2.72 eV, indirect by 0.22 eV. The crystal's gap in HSE06 is 2.20 eV.", "In the DFT code's r²SCAN+rVV10, the layer's gap is 1.87 eV with spin–orbit coupling and 2.35 eV without."]}, "run_times": {"this_property": ["r²SCAN+rVV10 single point, 11 runs (8 atoms): from 20 s to 51 s (both of those: 4×4×4 k-mesh) on 4 vCPUs, summing to 7.0 min.", "r²SCAN+rVV10 relaxation in a fixed cell, 4 runs (8 atoms, 16 k-points, cell with vacuum): from 26 s (4 steps) to 37 s (3 steps) on 16 vCPUs, summing to 2.0 min.", "r²SCAN+rVV10 single point with band energies, 4 runs (8 atoms, cell with vacuum): from 14 s (12 k-points, bands at 23 k-points) to 17 s (16 k-points, bands at 23 k-points) on 16 vCPUs (AMD EPYC), summing to 62 s.", "r²SCAN+rVV10 single point with band energies, 2 runs (8 atoms, bands at 10 k-points, cell with vacuum): 19 s (16 k-points) and 58 s (12 k-points) on 4 vCPUs.", "HSE06 single point with band energies (8 atoms, 12 k-points, bands at 5 k-points, cell with vacuum): 39 s on 32 vCPUs (Intel Xeon).", "HSE06 single point with band energies (8 atoms, 36 k-points, bands at 2 k-points): 15 s on 16 vCPUs (AMD EPYC).", "r²SCAN+rVV10+SOC single point with band energies, 2 runs (8 atoms, 9 k-points, cell with vacuum): 49 s (bands at 14 k-points) and 12 min (with a search for the band edges over many further k-points) on 16 vCPUs (AMD EPYC).", "Together these used 5.1 vCPU-hours."]}}